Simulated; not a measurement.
{"film": "amorphous In–Ga oxide (In:Ga = 1:1)", "defect": "one added H", "series": "Added H atoms in amorphous In–Ga oxide (In:Ga = 1:1), from site to site", "method": "Plane-wave PAW DFT in our DFT code, at the one k-point (¼, ¼, ¼) and at the film's own fixed lattice. r²SCAN found the structures, with the middle of a smooth cutoff at 330 eV in the searches and then at 540 eV. HSE06, DD-PBE0 and HISS are single points at those structures, at 510 eV. DD-PBE0 has 1/ε∞ = 0.275 of exact exchange, by the film's calculated ε∞, and HISS is a double range-separated hybrid. An even number of electrons was relaxed without spin, and then tested for a lower magnetic state in r²SCAN, but in the hybrids only at saddles with a narrow gap. \"HSE06, relaxed\" is no single point, but has each structure converged again in HSE06. At each charge DFT relaxed starting structures about the site, and for a full shell that stayed there a learned potential proposed more. The lowest form at the site was taken, which needn't be the lowest in the cell. Where hops were searched, it then settled, step by step, into any lower minimum that it reaches with its electrons kept, either over less than 0.2 eV or, if that minimum is no hop away, by a way no higher than its lowest hop. Values are for the settled form unless they say otherwise. H was searched throughout one sphere, of radius 3.5 Å about an O, so its forms lie at different places. At +1 it's a hydroxyl. At −1 it was searched as H⁻ on metal, and separately as a hydroxyl beside two electrons that metals trap within 4.2 Å of the H, and a level takes the lower of those in each method unless it says otherwise. That second search mostly began by drawing two metals together as the O between them made way. It had no learned potential, hops or settling, so how fast its form arises is unknown, and charge 0 wasn't started from it. A formation energy has the Fermi level at the conduction edge, counts O from ½O₂ and H from ½H₂ at rest, and has Kumagai and Oba's correction for a charge's images. A level (q/q′) is the Fermi level at which those charges tie. Levels are counted from the same method's conduction edge in the perfect cell, with its atoms at rest, so a negative one is in the gap and a positive one in the band. That edge is at Γ, from a 2×2×2 mesh. Electrons that spread over more than a quarter of the atoms are the band's, and give no value. Atoms' shares and charges, lengths and harmonic wavenumbers are r²SCAN's. A free energy adds the ideal gas and three modes for each atom that comes or goes, and no other change in the film's vibrations or edges. To see whether the glass itself had relaxed, each full shell's form was undone, with any missing O put back in the best of up to 25 holes. A form one hop away wasn't, and may include such a gain. It's the end of one of the lowest few hops, and others may end lower. In, Ga and Zn count as bonded to O within 2.65, 2.35 and 2.5 Å, and to H within 2.45, 2.2 and 2.25. A bond to O is broken or made if it passes that by 0.15 Å on both sides. Coordinates are in Å from the O, the vacant site, the H or the middle of two H.", "film's_making": "The film is modelled by 8 cubic, periodic and stoichiometric cells of 180 atoms, with no surface and no hydrogen of their own. A learned potential cooled each from a melt, at 10 K/ps from 1,900 to 700 K, at no pressure. r²SCAN relaxed the cells to zero pressure, though a cube keeps a shear stress of about 1 GPa, and aged them: it put a vacancy (neutral, and +2) or a proton at each O, or a hydride beside each metal atom, relaxed, undid that and relaxed again, and kept any form that was over 0.04 eV lower with no O–O or metal–metal bond. A wider search can still find lower ones. A sputtered or ALD film isn't made so, and its structure may differ.", "known_errors": "At 34 sites r²SCAN's search was repeated with twice the effort and another seed. Of their 60 forms, 49 kept their energy within 0.05 eV. Seven came out lower, by up to 0.4 eV (about 30% of r²SCAN's gap), and four higher, by up to 0.75. Forms in five compositions were relaxed again in cells eight times as large, in r²SCAN at the lower cutoff and with no new search. Some bare vacancies then gave their electrons to the band, and fell by 0.4 to 1.5 eV (30% of r²SCAN's gap or more), so the small cell can hold forms that a film wouldn't. They were all three neutral ones whose filled level lay within 0.3 eV of the conduction edge, three of 13 from there to 0.7, and seven of nine at +1 within 0.6, but none of 13 deeper forms. With electrons kept at the defect, 39 levels moved by 0.05 eV (root mean square; 4% of that gap), and 81 formation energies by 0.06, but 20 others, in which more than five atoms move over 0.5 Å, by 0.18 (15%). At the same structures, 16 r²SCAN levels differed in VASP by 0.04 eV, and 40 formation energies by 0.07 (root mean squares; 3 and 5% of the gap). From each method's conduction edge, 29 levels lay on average 0.57 eV higher in r²SCAN than in the RPA with G₀W₀'s edge, and 0.40 higher in HSE06 (19 and 14% of G₀W₀'s gap). DD-PBE0's and HISS's differed from the RPA's by 2 and 5% of it (root mean squares), though their gaps are 17% wider. Those tests were made before the hydroxyl was searched at −1. With about twice the starts its energy stayed within 0.05 eV at 17 of 24 sites, fell at six, by up to 0.3 eV (about 25% of r²SCAN's gap), and rose at one, by 0.4. A site then also starts from the whole cell's other minima, which lowered about one in eight, by a median of 0.3 eV and up to 1.2. Others may be missed by as much. In cells eight times as large, 20 forms with two electrons trapped beside one H were relaxed again too. Five of the nine whose filled level lay over r²SCAN's conduction edge or within 0.3 eV of it gave them to the band, but none of 11 deeper ones. With their electrons kept, their levels moved by 0.05 eV (root mean square; 3% of r²SCAN's gap). With the hydroxyl, 13 r²SCAN levels differed in VASP by 0.02 eV (2% of the gap), and 11 lay on average 0.57 eV over the RPA's, HSE06's 0.36 over, DD-PBE0's 0.04 under and HISS's 0.06 over (19, 12, 1 and 2% of G₀W₀'s gap). The correction for images puts its whole charge at the H, which by a model of two point charges lowers its level by about 0.02 eV.", "lab_check": "We found no measured thermodynamic level or formation energy of this defect in an amorphous film, so those and their trends with composition are unchecked. r²SCAN and HSE06 make H a shallow donor in crystalline ZnO, In₂O₃ and β-Ga₂O₃, as H or muonium is observed to be, while DD-PBE0 and HISS put its (+1/−1) level 0.3 eV under β-Ga₂O₃'s conduction edge. In dense amorphous InGaZnO₄ each method makes the lowest H⁺ stabler than the lowest H⁻ up to the conduction edge, in all eight cells, and in HSE06 no neutral atom was stable at any of 58 sites, as measured carriers and muons imply. A hydroxyl beside two trapped electrons, which was searched after that check, is stabler than the cell's lowest H⁺ at the edge in one of them in DD-PBE0 and HISS, and in none in r²SCAN or HSE06. With no bar set, H⁻'s filled level there (at the 50 or so sites where it stood out from the valence band) was on average 27% shallower in HSE06 than a measured state that grows with H but may be OH's, and 3 to 6% deeper in HISS and DD-PBE0. Five of hydrogen's harmonic wavenumbers in crystalline ZnO and In₂O₃ were 5.3% from measured ones in r²SCAN (root mean square, with the stretches' anharmonicity taken out), which just misses our bar of 5%. HSE06's gap of amorphous InGaZnO₄ is 21% under measured ones, and DD-PBE0's and HISS's are 8 to 9% over.", "cell": {"atoms": "In36 Ga36 O108", "side_Å": 13.14, "film's_density_g/cm³": 6.02}, "site": "cell 1, site 124, an O that was chosen at random, apart from its cell's others", "cell's_gap_eV": {"r²SCAN": 1.6, "HSE06": 2.63, "DD-PBE0": 3.58, "HISS": 3.61, "HSE06, relaxed": 2.66}, "calculated_static_permittivity_in_the_correction": 12.9, "charges": [{"charge": "+1", "starting_structures": "62, of which 12 went to another place or bonding", "hydrogen_is": "a hydroxyl", "hydrogen": [{"nearest_O_Å": 1.008, "next_O_Å": 1.6, "between_those_O_Å": 2.6, "nearest_O's_metals": "Ga at 1.96 Å (5 O), In at 2.09 Å (6 O)", "Bader_charge_e": 0.64}], "from_the_chosen_site_Å": 2.73, "film's_change": {"furthest_move": "O by 0.63 Å", "move_over_0.5_Å": "1 O", "bonds_broken": "2 In–O", "bonds_made": "1 In–O"}, "atoms_within_3.5_Å_xyz": "H 0.00 0.00 0.00; O -0.77 -0.08 -0.65; O 1.05 0.39 1.14; Ga -1.67 -1.81 -0.63; O 0.20 -2.24 -1.39; In -0.49 0.83 2.56; Ga 1.57 2.14 0.66; O 2.00 0.56 -1.79; In -2.43 1.18 -0.49; Ga 0.90 -0.85 -2.48; O 0.92 -2.72 1.52; O -3.19 -0.75 0.18; O -2.23 1.87 1.59; In 2.20 -1.14 2.34; O 0.41 2.82 2.00", "H's_wavenumbers_cm⁻¹": [2847, 1161, 1006], "formation_energy_eV": {"r²SCAN": -1.28, "HSE06": -1.18, "DD-PBE0": -0.8, "HISS": -0.89, "HSE06, relaxed": -1.15}, "of_which_the_images'_correction_in_r²SCAN_eV": 0.1, "to_add_for_a_free_energy_eV": {"for its H, against 0.05 bar of H₂": {"100 °C": 0.43, "250 °C": 0.55}}}, {"charge": "0", "searched_without": "any start from the hydroxyl beside trapped electrons, which with one electron may be a form too, and the lowest", "starting_structures": "2, of which 2 gave electrons to the conduction band", "no_form": "r²SCAN found none here, and the hybrids weren't tried."}, {"charge": "−1", "searched_as": "H⁻ on metal", "starting_structures": "45, of which 2 went to another place or bonding and 12 gave electrons to the conduction band", "hydrogen_is": "H on metal", "hydrogen": [{"nearest_O_Å": 2.256, "its_metals": "Ga at 1.55 Å (3 O), In at 1.92 Å (4 O)", "Bader_charge_e": -0.43}], "from_the_chosen_site_Å": 2.4, "film's_change": {"furthest_move": "O by 1.22 Å", "move_over_0.5_Å": "3 O", "bonds_broken": "2 In–O and 2 Ga–O", "bonds_made": "1 In–O and 1 Ga–O"}, "atoms_within_3.5_Å_xyz": "H 0.00 0.00 0.00; Ga 1.47 -0.48 0.01; In -1.66 -0.46 -0.84; O -1.54 1.55 -0.55; O 0.39 1.06 2.16; O 1.38 -1.95 1.16; O -0.85 -2.40 -0.87; O 1.93 -1.01 -1.69; O 2.66 0.92 0.18; In -1.30 2.39 1.40; O 1.20 2.24 -1.82; Ga -0.44 2.83 -1.32; Ga -0.02 -3.15 0.60; O -1.83 -0.72 -2.86; O -1.52 -2.49 1.91", "H's_wavenumbers_cm⁻¹": [2116, 928, 511], "highest_filled_Kohn–Sham_level_with_over_8%_on_H,_where_near_or_over_the_valence_edge_eV": {"r²SCAN": -1.35, "HSE06": -2.29, "DD-PBE0": -3.21, "HISS": -3.18, "HSE06, relaxed": -2.3}, "formation_energy_eV": {"r²SCAN": 1.38, "HSE06": 1.17, "DD-PBE0": 0.74, "HISS": 0.64, "HSE06, relaxed": 1.13}, "of_which_the_images'_correction_in_r²SCAN_eV": 0.12, "to_add_for_a_free_energy_eV": {"for its H, against 0.05 bar of H₂": {"100 °C": 0.33}}}, {"charge": "−1", "searched_as": "a hydroxyl beside two trapped electrons", "starting_structures": "99, of which 49 gave electrons to the conduction band, 3 trapped their charge elsewhere in the film and 7 went to another place or bonding", "hydrogen_is": "a hydroxyl", "hydrogen": [{"nearest_O_Å": 0.985, "next_O_Å": 1.7, "between_those_O_Å": 2.51, "nearest_O's_metals": "Ga at 1.91 Å (5 O), Ga at 2.03 Å (5 O), In at 2.63 Å (7 O)", "Bader_charge_e": 0.61}], "trapped_electrons": {"of_the_highest_filled_level": "In with 3 O has 24% (and gains 0.78 e), Ga with 4 O has 15% (and gains 0.43 e)", "closest_of_those_metals": "In–Ga at 2.65 Å, against 3.06 in the perfect film"}, "from_the_chosen_site_Å": 2.39, "film's_change": {"furthest_move": "O by 2.77 Å", "move_over_0.5_Å": "5 O, 1 In and 1 Ga", "bonds_broken": "5 In–O and 1 Ga–O", "bonds_made": "2 In–O and 3 Ga–O"}, "atoms_within_3.5_Å_xyz": "H 0.00 0.00 0.00; O -0.72 0.22 0.64; O 1.69 0.08 -0.06; Ga -2.20 1.17 -0.10; Ga 1.66 -1.19 1.44; In 1.25 1.91 1.09; Ga -1.56 -1.50 1.30; O 0.15 -2.30 1.24; O -0.97 2.74 0.17; O 1.32 0.28 2.63; O -0.87 -2.41 -1.55; O -2.95 -0.74 0.13; Ga 2.69 -0.73 -1.41; In -0.66 1.20 -2.92; Ga -0.14 -1.41 -2.99; In 0.81 -3.21 -0.57; O 1.62 -2.07 -2.30", "H's_wavenumbers_cm⁻¹": [3292, 1102, 796], "trapped_electrons'_Kohn–Sham_level_eV": {"r²SCAN": -1.0, "HSE06": -1.65, "DD-PBE0": -2.51, "HISS": -2.28, "HSE06, relaxed": -1.7}, "formation_energy_eV": {"r²SCAN": 0.51, "HSE06": 0.32, "DD-PBE0": -0.08, "HISS": 0.09, "HSE06, relaxed": 0.24}, "of_which_the_images'_correction_in_r²SCAN_eV": 0.07, "relaxed_at_+1,_in_r²SCAN_at_the_lower_cutoff": {"over_the_form_given_at_+1_eV": 2.17, "film's_furthest_atom_from_its_first_place_Å": 2.76}}], "level_(+1/−1)_from_the_conduction_edge_eV": {"r²SCAN": 0.9, "HSE06": 0.75, "DD-PBE0": 0.36, "HISS": 0.49, "HSE06, relaxed": 0.69}, "that_level_with_each_form_at_−1_eV": {"searched as H⁻ on metal": {"r²SCAN": 1.33, "HSE06": 1.17, "DD-PBE0": 0.77, "HISS": 0.76, "HSE06, relaxed": 1.14}, "searched as a hydroxyl beside two trapped electrons": {"r²SCAN": 0.9, "HSE06": 0.75, "DD-PBE0": 0.36, "HISS": 0.49, "HSE06, relaxed": 0.69}}, "stable_charge_at_the_conduction_edge,_before_any_hop": {"r²SCAN": "+1", "HSE06": "+1", "DD-PBE0": "+1", "HISS": "+1", "HSE06, relaxed": "+1"}, "those_methods_agree_on_it": true, "notes": ["In the second form at −1, the film doesn't go back once the defect is undone, but in r²SCAN stays 1.89 eV over where it began."], "note_on_the_runs": "A run of rough relaxations has up to four, with the time of all and the steps of the longest.", "run_times": ["rough r²SCAN relaxations of a search, in our DFT code, 33 runs (180 to 181 atoms): 77 to 595 s each on 8 vCPUs (AMD EPYC, Intel Xeon).", "relaxations with a learned potential, and not DFT, 2 runs (181 atoms): 7 to 8 s each on one shared H100.", "r²SCAN relaxation and single point, in our DFT code, 6 runs (180 to 181 atoms): 192 to 288 s each on 8 vCPUs (AMD EPYC).", "single points in HSE06, DD-PBE0, HISS, with the search for lower states, in our DFT code, 3 runs (180 to 181 atoms): 38 to 56 s each on one H200.", "HSE06 relaxation and single point, in our DFT code, 3 runs (180 to 181 atoms): 20 to 31 s each on one H200.", "r²SCAN force constants by finite differences, in our DFT code, 3 runs (181 atoms): 281 to 566 s each on 8 vCPUs (AMD EPYC).", "the molecule H₂ in each method, in our DFT code (2 atoms): 149 s on 8 vCPUs (AMD EPYC).", "rough r²SCAN relaxations of a search, in our DFT code, 27 runs (180 to 181 atoms): 199 to 1,749 s each on 4 vCPUs (AMD EPYC, Intel Xeon).", "single points in HSE06, DD-PBE0, HISS, with the search for lower states, in our DFT code (181 atoms): 43 s on one H100.", "HSE06 relaxation and single point, in our DFT code (181 atoms): 32 s on one H100.", "rough r²SCAN relaxations of a search, in our DFT code (180 atoms): 9 s on one H200.", "r²SCAN relaxation and single point, in our DFT code (180 atoms): 14 s on one H200.", "single points in r²SCAN, HSE06, DD-PBE0, HISS, with the search for lower states, in our DFT code (180 atoms): 132 s on one H200.", "single points in HSE06, with the search for lower states, in our DFT code (180 atoms): 41 s on one H200."]}